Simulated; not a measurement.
{"formula": "LaMgNi2", "space_group": "P6_3/mmc", "property": "plasma frequency and Fermi velocity", "method": {"name": "r²SCAN", "program": "The DFT code and BoltzTraP2 26.3.1", "known_error": "In our tests on 28 metals, its plasma frequencies missed the measured ones by 13% in the median and were mostly too high, most of all in the magnets Fe and FeSn, at 1.7 and 2.6 times the measured."}, "notes": ["BoltzTraP2 interpolated the bands from 108 irreducible k-points. The sums over the Fermi surface are at 300 K, without spin–orbit coupling. The plasma frequency is Drude's, unscreened. All electrons are taken to have one mean free path λ, which isn't calculated. Correlations that make electrons heavier are left out."], "values": {"plasma_frequency_eV": 3.28, "rms_fermi_velocity_1e5_m_per_s": 3.89, "resistivity_times_mean_free_path_1e-16_ohm_m2": 18.3, "lowest_plasma_frequency_eV": 2.92, "highest_plasma_frequency_eV": 3.44, "resistivity_times_mean_free_path_along_best_axis_1e-16_ohm_m2": 17.4, "resistivity_times_mean_free_path_along_worst_axis_1e-16_ohm_m2": 20.3}, "structure": {"cell": {"a": 4.403, "c": 9.311}, "sites": [["La", "2c", "1/3", "2/3", 0.25], ["Mg", "2a", 0, 0, 0], ["Ni", "4f", "1/3", "2/3", 0.544]], "relaxed_in": "r²SCAN", "starting_structure": "a calculated one from the Alexandria database"}, "ground_state": {"method": "r²SCAN", "program": "dft", "energy_above_hull_meV_per_atom": 67, "magnetic_order": "none"}, "notes_on_the_results": {"notes": ["The plasma frequency is 3.44 eV in the ab plane and 2.92 along c, with a root mean square of 3.28. On their own k-mesh, these sums have 0.53 states per eV and atom at the Fermi level.", "The resistivity times λ is 17.4 × 10⁻¹⁶ Ω m² in the ab plane and 20.3 along c, with a harmonic mean of 18.3.", "The remaining notes are on the crystal's structure and ground state.", "Another structure of this formula, one from Alexandria in space group Pnma, lies 31 meV per atom below the crystal."]}, "run_times": {"this_property": ["r²SCAN single point with band energies, 2 runs (8 atoms, 405 k-points): 22 s (bands at 48 k-points) and 28 s (bands at 108 k-points) on 4 vCPUs (Intel Xeon).", "r²SCAN single point with band energies (8 atoms, 405 k-points, bands at 320 k-points): 11 s on 16 vCPUs (Intel Xeon).", "BoltzTraP2, band interpolation and Boltzmann transport, 2 runs (8 atoms, 6 bands): 3 s (48 irreducible k-points) and 3 s (108 irreducible k-points) on 4 vCPUs (Intel Xeon).", "Together these used 6.7 vCPU-minutes."]}}